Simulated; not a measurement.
{"formula": "Ti3Cu3N", "space_group": "Fd-3m", "property": "Bader charges", "method": {"name": "r²SCAN, with Bader's analysis of the density", "program": "our DFT code", "known_error": "In our tests on over 100 crystals, our DFT code's and VASP's mean charges of an element differed by 0.01 e in the median, and by about 0.3 e at most, in perchlorates, where our DFT code's match a calculation with all the electrons."}, "notes": ["Sites are numbered by element in the order of the structure's list, and are given only where an element's atoms differ by 0.05 e or more.", "A Bader charge is not an oxidation state: in a salt it's usually smaller, and in an alloy it also counts how the atoms share the space.", "Our own script averages the atoms' charges, and gives any maximum of the density on a bond between two like atoms of a non-metal or metalloid to those atoms.", "Electrons between the atoms, as in an electride, count as an atom's unless the density has a maximum there."], "caution": "The crystal's structure or ground state is in some doubt; see the notes after the results.", "structure": {"origin_choice": 2, "cell": {"a": 11.152}, "sites": [["Ti", "48f", 0.4384, 0.125, 0.125], ["Cu", "16c", 0, 0, 0], ["Cu", "32e", 0.2086, 0.2086, 0.2086], ["N", "16d", 0.5, 0.5, 0.5]], "relaxed_in": "r²SCAN", "starting_structure": "a calculated one from the Alexandria database"}, "values": {"mean_charges_e": {"Ti": 1.39, "Cu": -0.74, "N": -1.93}, "charges_of_unlike_sites_e": {"Cu1": -0.57, "Cu2": -0.83}, "mean_basin_volumes_Å3": {"Ti": 10.3, "Cu": 14.8, "N": 11.4}}, "ground_state": {"method": "r²SCAN", "program": "our DFT code", "energy_above_hull_meV_per_atom": 0, "magnetic_order": "ferromagnetic", "kind_of_order_is_decided_in_this_method": false}, "notes_on_the_results": {"notes": ["The remaining notes are on the crystal's structure and ground state.", "The magnetic order is undecided, since the lowest states are too close to rank with confidence. DFT often gives a metal weak moments that the real one lacks, so this one's may not be real."]}, "run_times": {"this_property": ["Our DFT code, r²SCAN single point with Bader charges (28 atoms, 7×7×7 k-mesh, spin-polarised): 48 s on 16 vCPUs (Intel Xeon)."]}}